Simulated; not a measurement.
{"formula": "Ca4As2O", "space_group": "I4/mmm", "property": "surface energy and band edges", "of": {"face": "(1 0 1)", "termination": "half a plane of CaO, with Ca at 0.74 Å beneath it as cut"}, "method": {"name": "r²SCAN on a slab, with HSE06 for the band edges that are marked so", "program": "dft", "known_error": "In our tests on ten faces, ionisation energies were on average 0.4 eV off in HSE06 and 0.8 in r²SCAN, and up to 1.1 and 1.7 too low (MgO), and seven faces' affinities 0.3 and 0.4 eV off on average, and up to 0.9 and 1.2; the surface energy is untested."}, "notes": ["The band edges are the crystal's own, and leave out the face's states in the gap.", "The cut leaves half of one plane on each side, and a face that ends in a whole plane can have very different values.", "The cut breaks 16.5 Ca–As (3.10 to 3.25 Å) and 5.5 Ca–O (2.27 to 2.64 Å) bonds per nm², for the two new faces together.", "The slab is bare and stoichiometric. A learned potential (PET-OMat) chose its cut and starting positions, from which r²SCAN relaxed it, with its middle held. A reconstruction may have been missed.", "The remaining notes are on the crystal's structure and ground state.", "The gap in r²SCAN is typically 20 to 30% too narrow, by our tests."], "caution": "Some of these results are doubtful; see the notes after them.", "values": {"surface_energy_J_per_m2": 0.82, "ionisation_energy_eV": 2.8, "electron_affinity_eV": 1.21, "ionisation_energy_hse06_eV": 2.99, "electron_affinity_hse06_eV": 1.04, "gap_at_face_eV": 1.44, "empty_surface_states_below_conduction_bottom_eV": 0.14, "tensile_surface_stress_averaged_over_directions_N_per_m": 0.2, "outer_atoms_move_out_from_slab_middle_A": {"Ca": 0.0, "O": -0.12}}, "structure": {"cell": {"a": 4.534, "c": 15.389}, "sites": [["Ca", "4c", 0, 0.5, 0], ["Ca", "4e", 0, 0, 0.1713], ["As", "4e", 0, 0, 0.363], ["O", "2a", 0, 0, 0]], "relaxed_in": "r²SCAN", "starting_structure": "a calculated one from the Materials Project", "slab": {"atoms": 84, "thickness_A": 26.1, "surface_cell": {"a": 4.53, "b": 16.04, "gamma": 90.0}}}, "ground_state": {"method": "r²SCAN", "program": "dft", "energy_above_hull_meV_per_atom": 0, "magnetic_order": "none"}, "notes_on_the_results": {"notes": ["The lowest of the face's empty states lies only 1.36 eV under the vacuum level, and so may reach well outside the face.", "Another cut of this face gives 0.82 J/m², as the mean of its two sides."]}, "run_times": {"this_property": ["The learned potential PET-OMat, first guess at the structure, which DFT may not use (7 atoms): 14 s on 4 vCPUs (AMD EPYC).", "The learned potential PET-OMat, screening and relaxations of candidate slabs, 3 runs (at most 128 atoms): from 46 s (1 face) to 3.6 min (14 faces) on 16 vCPUs (AMD EPYC), summing to 5.5 min.", "r²SCAN relaxation in a fixed cell (14 atoms, 16 k-points, cell with vacuum, 5 steps): 18 s on 4 vCPUs (AMD EPYC).", "r²SCAN relaxation in a fixed cell, 9 runs (cell with vacuum): from 9 s (21 atoms, 16 k-points, 2 steps) to 92 s (84 atoms, 9 k-points, 5 steps) on 16 vCPUs (AMD EPYC), summing to 7.1 min.", "r²SCAN single point, 8 runs: from 9 s (7 atoms, 100 k-points) to 45 s (28 atoms, 9 k-points, cell with vacuum) on 4 vCPUs (AMD EPYC), summing to 2.7 min.", "r²SCAN single point, 12 runs (cell with vacuum): from 16 s (56 atoms, 3 k-points) to 77 s (84 atoms, 12 k-points) on 16 vCPUs (AMD EPYC), summing to 8.5 min.", "r²SCAN single point with band energies, 5 runs (cell with vacuum): from 11 s (21 atoms, 25 k-points, bands at 17 k-points) to 2.7 min (84 atoms, 10 k-points, bands at 18 k-points) on 16 vCPUs (AMD EPYC), summing to 9.5 min.", "r²SCAN single point with band energies (7 atoms, 75 k-points, bands at 1 k-point): 6 s on 4 vCPUs (AMD EPYC).", "HSE06 single point with band energies (7 atoms, 75 k-points, bands at 1 k-point): 10 s on 16 vCPUs (AMD EPYC).", "HSE06 single point, 3 runs (cell with vacuum): from 31 s (14 atoms, 9 k-points) to 75 min (56 atoms, 3 k-points) on 16 vCPUs (AMD EPYC), summing to 86 min.", "HSE06 single point, 2 runs (56 atoms, 4 k-points, cell with vacuum): 33 to 42 min each on 32 vCPUs (AMD EPYC).", "Together these used 72 vCPU-hours.", "These runs were for 5 cuts of its faces together."]}}